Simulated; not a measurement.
{"formula": "CsIrS2", "space_group": "R-3m", "property": "spin–orbit splittings at the band edges", "method": {"name": "r²SCAN with spin–orbit coupling", "program": "dft", "known_error": "In our tests on 11 semiconductors with no atom heavier than tellurium, r²SCAN's split-off energies were typically 5% under the measured ones (in Carrier and Wei, arXiv:cond-mat/0403409), while its gaps are usually too narrow, and its spin splittings have had only one test against measurement (Sakano et al., arXiv:1205.3005)."}, "notes": ["The bands, and so the gap, were made self-consistent with spin–orbit coupling, with no atom moved.", "The crystal has an inversion, which with time reversal keeps every level twofold, so no band's spins are split.", "Coordinates of k are in the reciprocal axes of the conventional cell.", "The remaining notes are on the crystal's structure and ground state.", "The gap in r²SCAN is typically 20 to 30% too narrow, by our tests."], "values": {"r²SCAN_gap_without_the_coupling_eV": 1.48, "r²SCAN_gap_with_the_coupling_eV": 1.49, "valence_top_at": "near k = (0.15, 0, 1.11)", "conduction_bottom_at": "near k = (0.25, 0, 0.75)", "valence_spin_splitting_meV": 0, "valence_spin_splitting_coefficient_α_eV_Å": 0, "conduction_spin_splitting_meV": 0, "conduction_spin_splitting_coefficient_α_eV_Å": 0}, "structure": {"cell": {"a": 3.762, "c": 21.933}, "sites": [["Cs", "3a", 0, 0, 0], ["Ir", "3b", 0, 0, 0.5], ["S", "6c", 0, 0, 0.2161]], "relaxed_in": "r²SCAN", "starting_structure": "a calculated one from the Alexandria database"}, "ground_state": {"method": "r²SCAN", "program": "dft", "energy_above_hull_meV_per_atom": 18, "magnetic_order": "none"}, "notes_on_the_results": {"notes": ["Without the coupling, neither edge is a threefold level that lies clear of the other bands, so no split-off energy is given."]}, "run_times": {"this_property": ["r²SCAN+SOC single point with band energies (4 atoms, 108 k-points, with a search for the band edges over many further k-points): 6 s on 16 vCPUs (Intel Xeon)."]}}